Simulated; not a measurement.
{"material": "amorphous Nb₀.₆La₀.₄O₂.₁ on GaN", "family": "amorphous insulators on GaN and silicon carbide", "design": {"channel": "GaN", "host": "Nb", "guest": "La", "share": 0.4, "nitrogen": 0}, "what": "one periodic stack of amorphous Nb₀.₆La₀.₄O₂.₁ and GaN(0001), with two interfaces", "formula": "Ga120La13Nb19H18N120O76", "method": "Quenched from the melt with the learned potential PET-MAD, and partly relaxed in r²SCAN with the channel's inner planes held. The barriers use this stack's line-up, HSE06 edges for the channel, and dielectric-dependent PBE0 edges for the vibrating glass. The channel is two mirrored halves, whose backs are capped with hydrogen and face each other across a gap.", "check_against_measurements": {"summary": "Barriers for holes were compared with 18 photoemission values from three groups, mostly of simple oxides on GaN. A change of insulator within one group's values was 0.63 eV off, against 1.03 eV for predicting no change, but among the metal oxides alone it was hardly better than predicting no change. Barriers for electrons failed the same check (1.6 eV off, no better than no change), and oxynitrides, the interface's own dipole and the other properties are unchecked.", "properties": {"barrier for holes": {"bar": "missed, with an error in a change of 0.63 eV, where 0.5 was allowed and predicting no change gives 1.03", "least_change_taken_as_resolved": "0.65 eV"}}, "failed": {"barrier for electrons": "an error in a change of 1.63 eV, against a bar of 0.50 and 1.60 for predicting no change"}}, "known_limit": "Against 12 measured cases on GaN and SiC, ten of this method's conduction edges were within about 0.8 eV, as often high as low. MgO's was about 3 eV too low, and that of an oxide of Al and Ti 1.5 eV too high. So a change in the barrier for electrons between insulators was no better than predicting none.", "caveats": ["By our own rule, a cell is partly crystallised if its cations' strongest Bragg peak is over half a perfect crystal's. Glassy ones have 0.15 to 0.4 of it, and some lie between.", "The hybrid's gaps of these glasses can miss those of real films by about 2 eV either way. Silica's is 9.9 eV against a measured 8.9 (Afanas'ev and Stesmans, 2000), and MgO's barriers on GaN are 2.3 eV for holes and 0.1 for electrons, against a measured 1.2 and 2.8 (Supardan and colleagues, 2019)."], "quench_ps": 13.8, "partly_crystallised": false, "strongest_bragg_peak_of_the_cations": 0.349, "barriers_ev": {"electrons": 0.864, "holes": 1.169}, "r2scan_gap_at_one_k_point_ev": 2.33, "largest_force_left_ev_angstrom": 0.119, "structure_from_learned_potential": {"lattice_angstrom": [[9.567, 5.524, 0.0], [-9.567, 5.524, 0.0], [0.0, 0.0, 46.584]], "sites_fractional": [["Ga", 0.9965, 0.4974, 0.604], ["Ga", 0.1664, 0.8331, 0.6012], ["Ga", 0.0007, 0.0003, 0.6017], ["Ga", 0.1673, 0.3371, 0.601], ["Ga", 0.3314, 0.6654, 0.6012], ["Ga", 0.3316, 0.1658, 0.6014], ["Ga", 0.497, 0.5003, 0.6018], ["Ga", 0.6661, 0.832, 0.6024], ["Ga", 0.5018, 0.9997, 0.6021], ["Ga", 0.665, 0.3306, 0.6028], ["Ga", 0.8324, 0.6655, 0.601], ["Ga", 0.832, 0.164, 0.6014], ["N", 0.1623, 0.6628, 0.5893], ["N", 0.3347, 0.0007, 0.5888], ["N", 0.1659, 0.1672, 0.5884], ["N", 0.3339, 0.5025, 0.5872], ["N", 0.4998, 0.8327, 0.5881], ["N", 0.4998, 0.3328, 0.5889], ["N", 0.6656, 0.6656, 0.5888], ["N", 0.8329, 0.9983, 0.5889], ["N", 0.6664, 0.1657, 0.5881], ["N", 0.8313, 0.4981, 0.5891], ["N", 0.9985, 0.8326, 0.5876], ["N", 0.9982, 0.3328, 0.5888], ["Ga", 0.1657, 0.6655, 0.5468], ["Ga", 0.3339, 0.0002, 0.5465], ["Ga", 0.1665, 0.1666, 0.5464], ["Ga", 0.3338, 0.5006, 0.5459], ["Ga", 0.5001, 0.8334, 0.5465], ["Ga", 0.5005, 0.3334, 0.5467], ["Ga", 0.6664, 0.6666, 0.5466], ["Ga", 0.8332, 0.9996, 0.5466], ["Ga", 0.6665, 0.1665, 0.5465], ["Ga", 0.8333, 0.4995, 0.5468], ["Ga", 0.9997, 0.8333, 0.5462], ["Ga", 0.9998, 0.3337, 0.5467], ["N", 0.0, 0.5, 0.5328], ["N", 0.1667, 0.8333, 0.5328], ["N", 0.0, 0.0, 0.5328], ["N", 0.1667, 0.3333, 0.5328], ["N", 0.3333, 0.6667, 0.5328], ["N", 0.3333, 0.1667, 0.5328], ["N", 0.5, 0.5, 0.5328], ["N", 0.6667, 0.8333, 0.5328], ["N", 0.5, 0.0, 0.5328], ["N", 0.6667, 0.3333, 0.5328], ["N", 0.8333, 0.6667, 0.5328], ["N", 0.8333, 0.1667, 0.5328], ["Ga", 0.0, 0.5, 0.4908], ["Ga", 0.1667, 0.8333, 0.4908], ["Ga", 0.0, 0.0, 0.4908], ["Ga", 0.1667, 0.3333, 0.4908], ["Ga", 0.3333, 0.6667, 0.4908], ["Ga", 0.3333, 0.1667, 0.4908], ["Ga", 0.5, 0.5, 0.4908], ["Ga", 0.6667, 0.8333, 0.4908], ["Ga", 0.5, 0.0, 0.4908], ["Ga", 0.6667, 0.3333, 0.4908], ["Ga", 0.8333, 0.6667, 0.4908], ["Ga", 0.8333, 0.1667, 0.4908], ["N", 0.1667, 0.6667, 0.4771], ["N", 0.3333, 1.0, 0.4771], ["N", 0.1667, 0.1667, 0.4771], ["N", 0.3333, 0.5, 0.4771], ["N", 0.5, 0.8333, 0.4771], ["N", 0.5, 0.3333, 0.4771], ["N", 0.6667, 0.6667, 0.4771], ["N", 0.8333, 1.0, 0.4771], ["N", 0.6667, 0.1667, 0.4771], ["N", 0.8333, 0.5, 0.4771], ["N", 0.0, 0.8333, 0.4771], ["N", 1.0, 0.3333, 0.4771], ["Ga", 0.1667, 0.6667, 0.435], ["Ga", 0.3333, 1.0, 0.435], ["Ga", 0.1667, 0.1667, 0.435], ["Ga", 0.3333, 0.5, 0.435], ["Ga", 0.5, 0.8333, 0.435], ["Ga", 0.5, 0.3333, 0.435], ["Ga", 0.6667, 0.6667, 0.435], ["Ga", 0.8333, 1.0, 0.435], ["Ga", 0.6667, 0.1667, 0.435], ["Ga", 0.8333, 0.5, 0.435], ["Ga", 0.0, 0.8333, 0.435], ["Ga", 1.0, 0.3333, 0.435], ["N", 0.0, 0.5, 0.4213], ["N", 0.1667, 0.8333, 0.4213], ["N", 0.0, 0.0, 0.4213], ["N", 0.1667, 0.3333, 0.4213], ["N", 0.3333, 0.6667, 0.4213], ["N", 0.3333, 0.1667, 0.4213], ["N", 0.5, 0.5, 0.4213], ["N", 0.6667, 0.8333, 0.4213], ["N", 0.5, 0.0, 0.4213], ["N", 0.6667, 0.3333, 0.4213], ["N", 0.8333, 0.6667, 0.4213], ["N", 0.8333, 0.1667, 0.4213], ["Ga", 0.0, 0.5, 0.3793], ["Ga", 0.1667, 0.8333, 0.3793], ["Ga", 0.0, 0.0, 0.3793], ["Ga", 0.1667, 0.3333, 0.3793], ["Ga", 0.3333, 0.6667, 0.3793], ["Ga", 0.3333, 0.1667, 0.3793], ["Ga", 0.5, 0.5, 0.3793], ["Ga", 0.6667, 0.8333, 0.3793], ["Ga", 0.5, 0.0, 0.3793], ["Ga", 0.6667, 0.3333, 0.3793], ["Ga", 0.8333, 0.6667, 0.3793], ["Ga", 0.8333, 0.1667, 0.3793], ["N", 0.1667, 0.6667, 0.3656], ["N", 0.3333, 1.0, 0.3656], ["N", 0.1667, 0.1667, 0.3656], ["N", 0.3333, 0.5, 0.3656], ["N", 0.5, 0.8333, 0.3656], ["N", 0.5, 0.3333, 0.3656], ["N", 0.6667, 0.6667, 0.3656], ["N", 0.8333, 1.0, 0.3656], ["N", 0.6667, 0.1667, 0.3656], ["N", 0.8333, 0.5, 0.3656], ["N", 0.0, 0.8333, 0.3656], ["N", 1.0, 0.3333, 0.3656], ["H", 0.3333, 1.0, 0.3437], ["H", 0.1667, 0.1667, 0.3437], ["H", 0.3333, 0.5, 0.3437], ["H", 0.5, 0.8333, 0.3437], ["H", 0.6667, 0.6667, 0.3437], ["H", 0.6667, 0.1667, 0.3437], ["H", 0.8333, 0.5, 0.3437], ["H", 0.0, 0.8333, 0.3437], ["H", 1.0, 0.3333, 0.3437], ["Ga", 0.002, 0.5005, 0.0016], ["Ga", 0.165, 0.8345, 0.0011], ["Ga", 0.9953, 0.0077, 0.9985], ["Ga", 0.166, 0.3373, 0.9981], ["Ga", 0.3335, 0.6697, 0.9998], ["Ga", 0.332, 0.1714, 0.9987], ["Ga", 0.5017, 0.5043, 0.0003], ["Ga", 0.6696, 0.8314, 0.9992], ["Ga", 0.5022, 0.0023, 0.003], ["Ga", 0.6621, 0.3322, 0.0011], ["Ga", 0.8333, 0.6658, 0.0008], ["Ga", 0.8337, 0.172, 0.0004], ["N", 0.1672, 0.6698, 0.0146], ["N", 0.3323, 0.0036, 0.0132], ["N", 0.1666, 0.1696, 0.0128], ["N", 0.3333, 0.5031, 0.0131], ["N", 0.5025, 0.834, 0.0134], ["N", 0.4963, 0.3346, 0.0139], ["N", 0.6684, 0.6673, 0.0147], ["N", 0.8292, 0.002, 0.0136], ["N", 0.6674, 0.1695, 0.015], ["N", 0.8327, 0.498, 0.0137], ["N", 0.9985, 0.8387, 0.0126], ["N", 0.0023, 0.3357, 0.0146], ["Ga", 0.1672, 0.667, 0.0561], ["Ga", 0.3329, 0.0011, 0.0557], ["Ga", 0.1668, 0.1673, 0.055], ["Ga", 0.3329, 0.5, 0.0552], ["Ga", 0.5007, 0.8327, 0.0556], ["Ga", 0.4991, 0.3333, 0.0557], ["Ga", 0.6667, 0.6668, 0.056], ["Ga", 0.8327, 0.0, 0.0554], ["Ga", 0.6678, 0.1675, 0.0564], ["Ga", 0.8333, 0.4996, 0.0559], ["Ga", 0.9995, 0.8346, 0.0553], ["Ga", 0.0009, 0.3334, 0.0559], ["N", 0.0, 0.5, 0.0695], ["N", 0.1667, 0.8333, 0.0695], ["N", 0.0, 0.0, 0.0695], ["N", 0.1667, 0.3333, 0.0695], ["N", 0.3333, 0.6667, 0.0695], ["N", 0.3333, 0.1667, 0.0695], ["N", 0.5, 0.5, 0.0695], ["N", 0.6667, 0.8333, 0.0695], ["N", 0.5, 0.0, 0.0695], ["N", 0.6667, 0.3333, 0.0695], ["N", 0.8333, 0.6667, 0.0695], ["N", 0.8333, 0.1667, 0.0695], ["Ga", 0.0, 0.5, 0.1115], ["Ga", 0.1667, 0.8333, 0.1115], ["Ga", 0.0, 0.0, 0.1115], ["Ga", 0.1667, 0.3333, 0.1115], ["Ga", 0.3333, 0.6667, 0.1115], ["Ga", 0.3333, 0.1667, 0.1115], ["Ga", 0.5, 0.5, 0.1115], ["Ga", 0.6667, 0.8333, 0.1115], ["Ga", 0.5, 0.0, 0.1115], ["Ga", 0.6667, 0.3333, 0.1115], ["Ga", 0.8333, 0.6667, 0.1115], ["Ga", 0.8333, 0.1667, 0.1115], ["N", 0.1667, 0.6667, 0.1252], ["N", 0.3333, 1.0, 0.1252], ["N", 0.1667, 0.1667, 0.1252], ["N", 0.3333, 0.5, 0.1252], ["N", 0.5, 0.8333, 0.1252], ["N", 0.5, 0.3333, 0.1252], ["N", 0.6667, 0.6667, 0.1252], ["N", 0.8333, 1.0, 0.1252], ["N", 0.6667, 0.1667, 0.1252], ["N", 0.8333, 0.5, 0.1252], ["N", 0.0, 0.8333, 0.1252], ["N", 1.0, 0.3333, 0.1252], ["Ga", 0.1667, 0.6667, 0.1673], ["Ga", 0.3333, 1.0, 0.1673], ["Ga", 0.1667, 0.1667, 0.1673], ["Ga", 0.3333, 0.5, 0.1673], ["Ga", 0.5, 0.8333, 0.1673], ["Ga", 0.5, 0.3333, 0.1673], ["Ga", 0.6667, 0.6667, 0.1673], ["Ga", 0.8333, 1.0, 0.1673], ["Ga", 0.6667, 0.1667, 0.1673], ["Ga", 0.8333, 0.5, 0.1673], ["Ga", 0.0, 0.8333, 0.1673], ["Ga", 1.0, 0.3333, 0.1673], ["N", 0.0, 0.5, 0.181], ["N", 0.1667, 0.8333, 0.181], ["N", 0.0, 0.0, 0.181], ["N", 0.1667, 0.3333, 0.181], ["N", 0.3333, 0.6667, 0.181], ["N", 0.3333, 0.1667, 0.181], ["N", 0.5, 0.5, 0.181], ["N", 0.6667, 0.8333, 0.181], ["N", 0.5, 0.0, 0.181], ["N", 0.6667, 0.3333, 0.181], ["N", 0.8333, 0.6667, 0.181], ["N", 0.8333, 0.1667, 0.181], ["Ga", 0.0, 0.5, 0.223], ["Ga", 0.1667, 0.8333, 0.223], ["Ga", 0.0, 0.0, 0.223], ["Ga", 0.1667, 0.3333, 0.223], ["Ga", 0.3333, 0.6667, 0.223], ["Ga", 0.3333, 0.1667, 0.223], ["Ga", 0.5, 0.5, 0.223], ["Ga", 0.6667, 0.8333, 0.223], ["Ga", 0.5, 0.0, 0.223], ["Ga", 0.6667, 0.3333, 0.223], ["Ga", 0.8333, 0.6667, 0.223], ["Ga", 0.8333, 0.1667, 0.223], ["N", 0.1667, 0.6667, 0.2368], ["N", 0.3333, 1.0, 0.2368], ["N", 0.1667, 0.1667, 0.2368], ["N", 0.3333, 0.5, 0.2368], ["N", 0.5, 0.8333, 0.2368], ["N", 0.5, 0.3333, 0.2368], ["N", 0.6667, 0.6667, 0.2368], ["N", 0.8333, 1.0, 0.2368], ["N", 0.6667, 0.1667, 0.2368], ["N", 0.8333, 0.5, 0.2368], ["N", 0.0, 0.8333, 0.2368], ["N", 1.0, 0.3333, 0.2368], ["H", 0.3333, 1.0, 0.2586], ["H", 0.1667, 0.1667, 0.2586], ["H", 0.3333, 0.5, 0.2586], ["H", 0.5, 0.8333, 0.2586], ["H", 0.6667, 0.6667, 0.2586], ["H", 0.6667, 0.1667, 0.2586], ["H", 0.8333, 0.5, 0.2586], ["H", 0.0, 0.8333, 0.2586], ["H", 1.0, 0.3333, 0.2586], ["O", 0.1544, 0.82, 0.9607], ["O", 0.8105, 0.0574, 0.9111], ["O", 0.3242, 0.7083, 0.8425], ["La", 0.645, 0.606, 0.6802], ["Nb", 0.1042, 0.3198, 0.7155], ["Nb", 0.3188, 0.3251, 0.6614], ["O", 0.6466, 0.4879, 0.9155], ["O", 0.4546, 0.3734, 0.6903], ["La", 0.1105, 0.9777, 0.9286], ["La", 0.5473, 0.696, 0.8625], ["Nb", 0.8245, 0.3049, 0.6624], ["O", 0.3055, 0.0986, 0.7831], ["O", 0.3433, 0.9745, 0.9194], ["O", 0.5139, 0.5137, 0.9609], ["O", 0.3317, 0.1805, 0.6424], ["O", 0.8311, 0.39, 0.8697], ["O", 0.1213, 0.1842, 0.9125], ["O", 0.8413, 0.6778, 0.6418], ["O", 0.1073, 0.9072, 0.881], ["Nb", 0.3942, 0.8123, 0.8092], ["Nb", 0.9186, 0.7649, 0.8713], ["O", 0.08, 0.4837, 0.8161], ["O", 0.3048, 0.0838, 0.7213], ["La", 0.3011, 0.8753, 0.8744], ["La", 0.7854, 0.3531, 0.7378], ["La", 0.4564, 0.113, 0.6791], ["O", 0.4832, 0.4884, 0.6414], ["O", 0.629, 0.3003, 0.9621], ["O", 0.53, 0.7384, 0.8098], ["O", 0.851, 0.7736, 0.9092], ["O", 0.985, 0.6624, 0.8505], ["O", 0.7353, 0.8702, 0.7655], ["Nb", 0.3488, 0.2786, 0.8557], ["Nb", 0.6848, 0.6442, 0.9358], ["La", 0.8166, 0.4188, 0.9274], ["O", 0.8252, 0.1657, 0.6418], ["O", 0.812, 0.5704, 0.7196], ["O", 0.6617, 0.5716, 0.7906], ["Nb", 0.997, 0.833, 0.6594], ["La", 0.7307, 0.1413, 0.8703], ["O", 0.3266, 0.6914, 0.9603], ["O", 0.9868, 0.038, 0.9598], ["O", 0.023, 0.5195, 0.9615], ["O", 0.8007, 0.176, 0.7643], ["O", 0.0562, 0.4066, 0.7538], ["O", 0.2682, 0.6829, 0.9055], ["O", 0.2379, 0.4934, 0.7066], ["O", 0.7599, 0.0241, 0.8278], ["O", 0.5378, 0.9002, 0.8788], ["Nb", 0.7623, 0.0313, 0.7865], ["O", 0.5153, 0.0174, 0.963], ["O", 0.0858, 0.662, 0.7418], ["O", 0.8854, 0.5005, 0.7824], ["O", 0.5093, 0.9906, 0.6418], ["O", 0.6707, 0.309, 0.6424], ["O", 0.4638, 0.6137, 0.7518], ["Nb", 0.6015, 0.6849, 0.7779], ["O", 0.1576, 0.2309, 0.6884], ["O", 0.2696, 0.7114, 0.7804], ["O", 0.3602, 0.4464, 0.8653], ["O", 0.9024, 0.9087, 0.8503], ["Nb", 0.9778, 0.0899, 0.8346], ["O", 0.3381, 0.1738, 0.9567], ["O", 0.9387, 0.3061, 0.6994], ["La", 0.3371, 0.3897, 0.9267], ["O", 0.5403, 0.6611, 0.911], ["O", 0.7272, 0.6341, 0.8566], ["O", 0.6841, 0.2497, 0.6945], ["Nb", 0.4923, 0.8182, 0.6609], ["O", 0.5839, 0.2459, 0.7689], ["O", 0.5105, 0.7096, 0.6915], ["O", 0.1519, 0.8409, 0.64], ["O", 0.105, 0.7982, 0.6923], ["O", 0.474, 0.29, 0.8268], ["Nb", 0.4855, 0.1389, 0.9394], ["O", 0.1733, 0.1505, 0.8401], ["O", 0.3684, 0.9575, 0.8245], ["O", 0.6516, 0.2105, 0.8248], ["O", 0.6487, 0.8213, 0.6422], ["O", 0.5496, 0.98, 0.7882], ["O", 0.8533, 0.2081, 0.9619], ["O", 0.4332, 0.8948, 0.6935], ["Nb", 0.4997, 0.146, 0.8003], ["O", 0.6714, 0.8035, 0.9599], ["O", 0.3411, 0.6871, 0.6411], ["O", 0.1659, 0.3416, 0.959], ["La", 0.7593, 0.4714, 0.8287], ["O", 0.9763, 0.231, 0.8548], ["Nb", 0.9649, 0.1877, 0.9322], ["Nb", 0.9853, 0.7391, 0.7232], ["La", 0.3396, 0.7108, 0.7254], ["O", 0.1456, 0.2152, 0.7452], ["O", 0.883, 0.8055, 0.6937], ["La", 0.5353, 0.8562, 0.9296], ["O", 0.0038, 0.9858, 0.6417], ["O", 0.9633, 0.0907, 0.7947], ["O", 0.959, 0.465, 0.6437], ["O", 0.1988, 0.3647, 0.6394], ["O", 0.0365, 0.8956, 0.7491], ["O", 0.9921, 0.3504, 0.9118], ["O", 0.3789, 0.2206, 0.8897], ["La", 0.0692, 0.4906, 0.8684], ["Nb", 0.0667, 0.5358, 0.7798], ["O", 0.6164, 0.1899, 0.9104], ["Nb", 0.1986, 0.0787, 0.7506], ["Nb", 0.1571, 0.6721, 0.9395], ["O", 0.0181, 0.6388, 0.9113], ["O", 0.8158, 0.6372, 0.9616]]}, "structure_after_r2scan": {"lattice_angstrom": [[9.567, 5.524, 0.0], [-9.567, 5.524, 0.0], [0.0, 0.0, 46.584]], "sites_fractional": [["Ga", 0.9969, 0.4974, 0.6041], ["Ga", 0.1665, 0.8331, 0.6015], ["Ga", 0.0012, 0.9998, 0.6021], ["Ga", 0.1681, 0.3369, 0.6012], ["Ga", 0.3319, 0.6656, 0.6014], ["Ga", 0.3325, 0.1663, 0.6018], ["Ga", 0.4977, 0.5001, 0.6023], ["Ga", 0.6663, 0.8323, 0.6025], ["Ga", 0.5022, 0.9997, 0.6022], ["Ga", 0.6663, 0.3304, 0.6032], ["Ga", 0.8328, 0.6654, 0.6013], ["Ga", 0.8326, 0.1645, 0.6017], ["N", 0.1629, 0.6631, 0.5892], ["N", 0.3349, 0.0009, 0.5889], ["N", 0.1665, 0.1669, 0.5886], ["N", 0.3347, 0.5026, 0.5874], ["N", 0.5001, 0.8328, 0.588], ["N", 0.5008, 0.333, 0.5891], ["N", 0.6661, 0.6658, 0.5889], ["N", 0.8337, 0.9987, 0.5891], ["N", 0.6671, 0.1656, 0.5881], ["N", 0.832, 0.4983, 0.5891], ["N", 0.9987, 0.8326, 0.5877], ["N", 0.999, 0.333, 0.5888], ["Ga", 0.1657, 0.6656, 0.5469], ["Ga", 0.3339, 0.0003, 0.5467], ["Ga", 0.1666, 0.1666, 0.5466], ["Ga", 0.3339, 0.5007, 0.5462], ["Ga", 0.5002, 0.8334, 0.5465], ["Ga", 0.5006, 0.3335, 0.547], ["Ga", 0.6664, 0.6666, 0.5468], ["Ga", 0.8333, 0.9998, 0.5468], ["Ga", 0.6666, 0.1666, 0.5466], ["Ga", 0.8333, 0.4995, 0.547], ["Ga", 0.9997, 0.8333, 0.5463], ["Ga", 0.9999, 0.3337, 0.5468], ["N", 0.0, 0.5, 0.5328], ["N", 0.1667, 0.8333, 0.5328], ["N", 0.0, 0.0, 0.5328], ["N", 0.1667, 0.3333, 0.5328], ["N", 0.3333, 0.6667, 0.5328], ["N", 0.3333, 0.1667, 0.5328], ["N", 0.5, 0.5, 0.5328], ["N", 0.6667, 0.8333, 0.5328], ["N", 0.5, 0.0, 0.5328], ["N", 0.6667, 0.3333, 0.5328], ["N", 0.8333, 0.6667, 0.5328], ["N", 0.8333, 0.1667, 0.5328], ["Ga", 0.0, 0.5, 0.4908], ["Ga", 0.1667, 0.8333, 0.4908], ["Ga", 0.0, 0.0, 0.4908], ["Ga", 0.1667, 0.3333, 0.4908], ["Ga", 0.3333, 0.6667, 0.4908], ["Ga", 0.3333, 0.1667, 0.4908], ["Ga", 0.5, 0.5, 0.4908], ["Ga", 0.6667, 0.8333, 0.4908], ["Ga", 0.5, 0.0, 0.4908], ["Ga", 0.6667, 0.3333, 0.4908], ["Ga", 0.8333, 0.6667, 0.4908], ["Ga", 0.8333, 0.1667, 0.4908], ["N", 0.1667, 0.6667, 0.4771], ["N", 0.3333, 1.0, 0.4771], ["N", 0.1667, 0.1667, 0.4771], ["N", 0.3333, 0.5, 0.4771], ["N", 0.5, 0.8333, 0.4771], ["N", 0.5, 0.3333, 0.4771], ["N", 0.6667, 0.6667, 0.4771], ["N", 0.8333, 1.0, 0.4771], ["N", 0.6667, 0.1667, 0.4771], ["N", 0.8333, 0.5, 0.4771], ["N", 0.0, 0.8333, 0.4771], ["N", 1.0, 0.3333, 0.4771], ["Ga", 0.1667, 0.6667, 0.435], ["Ga", 0.3333, 1.0, 0.435], ["Ga", 0.1667, 0.1667, 0.435], ["Ga", 0.3333, 0.5, 0.435], ["Ga", 0.5, 0.8333, 0.435], ["Ga", 0.5, 0.3333, 0.435], ["Ga", 0.6667, 0.6667, 0.435], ["Ga", 0.8333, 1.0, 0.435], ["Ga", 0.6667, 0.1667, 0.435], ["Ga", 0.8333, 0.5, 0.435], ["Ga", 0.0, 0.8333, 0.435], ["Ga", 1.0, 0.3333, 0.435], ["N", 0.0, 0.5, 0.4213], ["N", 0.1667, 0.8333, 0.4213], ["N", 0.0, 0.0, 0.4213], ["N", 0.1667, 0.3333, 0.4213], ["N", 0.3333, 0.6667, 0.4213], ["N", 0.3333, 0.1667, 0.4213], ["N", 0.5, 0.5, 0.4213], ["N", 0.6667, 0.8333, 0.4213], ["N", 0.5, 0.0, 0.4213], ["N", 0.6667, 0.3333, 0.4213], ["N", 0.8333, 0.6667, 0.4213], ["N", 0.8333, 0.1667, 0.4213], ["Ga", 0.0, 0.5, 0.3793], ["Ga", 0.1667, 0.8333, 0.3793], ["Ga", 0.0, 0.0, 0.3793], ["Ga", 0.1667, 0.3333, 0.3793], ["Ga", 0.3333, 0.6667, 0.3793], ["Ga", 0.3333, 0.1667, 0.3793], ["Ga", 0.5, 0.5, 0.3793], ["Ga", 0.6667, 0.8333, 0.3793], ["Ga", 0.5, 0.0, 0.3793], ["Ga", 0.6667, 0.3333, 0.3793], ["Ga", 0.8333, 0.6667, 0.3793], ["Ga", 0.8333, 0.1667, 0.3793], ["N", 0.1667, 0.6667, 0.3656], ["N", 0.3333, 1.0, 0.3656], ["N", 0.1667, 0.1667, 0.3656], ["N", 0.3333, 0.5, 0.3656], ["N", 0.5, 0.8333, 0.3656], ["N", 0.5, 0.3333, 0.3656], ["N", 0.6667, 0.6667, 0.3656], ["N", 0.8333, 1.0, 0.3656], ["N", 0.6667, 0.1667, 0.3656], ["N", 0.8333, 0.5, 0.3656], ["N", 0.0, 0.8333, 0.3656], ["N", 1.0, 0.3333, 0.3656], ["H", 0.3333, 1.0, 0.3437], ["H", 0.1667, 0.1667, 0.3437], ["H", 0.3333, 0.5, 0.3437], ["H", 0.5, 0.8333, 0.3437], ["H", 0.6667, 0.6667, 0.3437], ["H", 0.6667, 0.1667, 0.3437], ["H", 0.8333, 0.5, 0.3437], ["H", 0.0, 0.8333, 0.3437], ["H", 1.0, 0.3333, 0.3437], ["Ga", 0.0039, 0.4998, 0.0013], ["Ga", 0.165, 0.8327, 0.001], ["Ga", 0.996, 0.0061, 0.9986], ["Ga", 0.1665, 0.3358, 0.9979], ["Ga", 0.3345, 0.6691, 0.9996], ["Ga", 0.3327, 0.1698, 0.9986], ["Ga", 0.5022, 0.5031, 0.0], ["Ga", 0.6708, 0.8298, 0.9992], ["Ga", 0.5032, 0.0009, 0.0033], ["Ga", 0.6626, 0.3307, 0.0011], ["Ga", 0.8335, 0.6639, 0.0005], ["Ga", 0.8344, 0.1712, 0.0004], ["N", 0.1682, 0.669, 0.0146], ["N", 0.3329, 0.0022, 0.0131], ["N", 0.1674, 0.1686, 0.0127], ["N", 0.3338, 0.5021, 0.0129], ["N", 0.5036, 0.8327, 0.0135], ["N", 0.4971, 0.3335, 0.0138], ["N", 0.6691, 0.6655, 0.0147], ["N", 0.8302, 0.0012, 0.0136], ["N", 0.6682, 0.1685, 0.0152], ["N", 0.8339, 0.4968, 0.0136], ["N", 0.9985, 0.837, 0.0126], ["N", 0.0034, 0.335, 0.0144], ["Ga", 0.1672, 0.6669, 0.056], ["Ga", 0.3328, 0.0009, 0.0556], ["Ga", 0.1669, 0.1673, 0.0549], ["Ga", 0.3328, 0.4998, 0.055], ["Ga", 0.5008, 0.8323, 0.0556], ["Ga", 0.4991, 0.3333, 0.0556], ["Ga", 0.6668, 0.6665, 0.0559], ["Ga", 0.8327, 1.0, 0.0553], ["Ga", 0.6679, 0.1675, 0.0564], ["Ga", 0.8335, 0.4995, 0.0557], ["Ga", 0.9994, 0.8343, 0.0552], ["Ga", 0.0011, 0.3335, 0.0558], ["N", 0.0, 0.5, 0.0695], ["N", 0.1667, 0.8333, 0.0695], ["N", 0.0, 0.0, 0.0695], ["N", 0.1667, 0.3333, 0.0695], ["N", 0.3333, 0.6667, 0.0695], ["N", 0.3333, 0.1667, 0.0695], ["N", 0.5, 0.5, 0.0695], ["N", 0.6667, 0.8333, 0.0695], ["N", 0.5, 0.0, 0.0695], ["N", 0.6667, 0.3333, 0.0695], ["N", 0.8333, 0.6667, 0.0695], ["N", 0.8333, 0.1667, 0.0695], ["Ga", 0.0, 0.5, 0.1115], ["Ga", 0.1667, 0.8333, 0.1115], ["Ga", 0.0, 0.0, 0.1115], ["Ga", 0.1667, 0.3333, 0.1115], ["Ga", 0.3333, 0.6667, 0.1115], ["Ga", 0.3333, 0.1667, 0.1115], ["Ga", 0.5, 0.5, 0.1115], ["Ga", 0.6667, 0.8333, 0.1115], ["Ga", 0.5, 0.0, 0.1115], ["Ga", 0.6667, 0.3333, 0.1115], ["Ga", 0.8333, 0.6667, 0.1115], ["Ga", 0.8333, 0.1667, 0.1115], ["N", 0.1667, 0.6667, 0.1252], ["N", 0.3333, 1.0, 0.1252], ["N", 0.1667, 0.1667, 0.1252], ["N", 0.3333, 0.5, 0.1252], ["N", 0.5, 0.8333, 0.1252], ["N", 0.5, 0.3333, 0.1252], ["N", 0.6667, 0.6667, 0.1252], ["N", 0.8333, 1.0, 0.1252], ["N", 0.6667, 0.1667, 0.1252], ["N", 0.8333, 0.5, 0.1252], ["N", 0.0, 0.8333, 0.1252], ["N", 1.0, 0.3333, 0.1252], ["Ga", 0.1667, 0.6667, 0.1673], ["Ga", 0.3333, 1.0, 0.1673], ["Ga", 0.1667, 0.1667, 0.1673], ["Ga", 0.3333, 0.5, 0.1673], ["Ga", 0.5, 0.8333, 0.1673], ["Ga", 0.5, 0.3333, 0.1673], ["Ga", 0.6667, 0.6667, 0.1673], ["Ga", 0.8333, 1.0, 0.1673], ["Ga", 0.6667, 0.1667, 0.1673], ["Ga", 0.8333, 0.5, 0.1673], ["Ga", 0.0, 0.8333, 0.1673], ["Ga", 1.0, 0.3333, 0.1673], ["N", 0.0, 0.5, 0.181], ["N", 0.1667, 0.8333, 0.181], ["N", 0.0, 0.0, 0.181], ["N", 0.1667, 0.3333, 0.181], ["N", 0.3333, 0.6667, 0.181], ["N", 0.3333, 0.1667, 0.181], ["N", 0.5, 0.5, 0.181], ["N", 0.6667, 0.8333, 0.181], ["N", 0.5, 0.0, 0.181], ["N", 0.6667, 0.3333, 0.181], ["N", 0.8333, 0.6667, 0.181], ["N", 0.8333, 0.1667, 0.181], ["Ga", 0.0, 0.5, 0.223], ["Ga", 0.1667, 0.8333, 0.223], ["Ga", 0.0, 0.0, 0.223], ["Ga", 0.1667, 0.3333, 0.223], ["Ga", 0.3333, 0.6667, 0.223], ["Ga", 0.3333, 0.1667, 0.223], ["Ga", 0.5, 0.5, 0.223], ["Ga", 0.6667, 0.8333, 0.223], ["Ga", 0.5, 0.0, 0.223], ["Ga", 0.6667, 0.3333, 0.223], ["Ga", 0.8333, 0.6667, 0.223], ["Ga", 0.8333, 0.1667, 0.223], ["N", 0.1667, 0.6667, 0.2368], ["N", 0.3333, 1.0, 0.2368], ["N", 0.1667, 0.1667, 0.2368], ["N", 0.3333, 0.5, 0.2368], ["N", 0.5, 0.8333, 0.2368], ["N", 0.5, 0.3333, 0.2368], ["N", 0.6667, 0.6667, 0.2368], ["N", 0.8333, 1.0, 0.2368], ["N", 0.6667, 0.1667, 0.2368], ["N", 0.8333, 0.5, 0.2368], ["N", 0.0, 0.8333, 0.2368], ["N", 1.0, 0.3333, 0.2368], ["H", 0.3333, 1.0, 0.2586], ["H", 0.1667, 0.1667, 0.2586], ["H", 0.3333, 0.5, 0.2586], ["H", 0.5, 0.8333, 0.2586], ["H", 0.6667, 0.6667, 0.2586], ["H", 0.6667, 0.1667, 0.2586], ["H", 0.8333, 0.5, 0.2586], ["H", 0.0, 0.8333, 0.2586], ["H", 1.0, 0.3333, 0.2586], ["O", 0.1511, 0.8154, 0.9609], ["O", 0.8093, 0.0465, 0.9122], ["O", 0.3244, 0.7087, 0.8427], ["La", 0.6459, 0.6065, 0.6813], ["Nb", 0.1064, 0.3156, 0.7156], ["Nb", 0.3201, 0.3252, 0.6619], ["O", 0.6445, 0.4811, 0.9157], ["O", 0.456, 0.3727, 0.6906], ["La", 0.1103, 0.9715, 0.9283], ["La", 0.539, 0.6887, 0.8627], ["Nb", 0.8293, 0.307, 0.6628], ["O", 0.313, 0.0976, 0.7822], ["O", 0.3434, 0.9639, 0.9208], ["O", 0.5126, 0.509, 0.9608], ["O", 0.335, 0.182, 0.6427], ["O", 0.8302, 0.3867, 0.87], ["O", 0.12, 0.1775, 0.9125], ["O", 0.8406, 0.6764, 0.6418], ["O", 0.1077, 0.8993, 0.881], ["Nb", 0.3928, 0.8091, 0.8089], ["Nb", 0.9176, 0.7627, 0.8706], ["O", 0.0997, 0.4772, 0.8161], ["O", 0.3079, 0.0789, 0.7204], ["La", 0.3106, 0.8804, 0.8744], ["La", 0.7951, 0.3547, 0.7386], ["La", 0.4623, 0.1164, 0.6796], ["O", 0.4855, 0.4893, 0.6417], ["O", 0.6283, 0.2949, 0.9623], ["O", 0.527, 0.7329, 0.8097], ["O", 0.8506, 0.767, 0.9088], ["O", 0.9798, 0.6565, 0.8498], ["O", 0.7326, 0.8572, 0.7656], ["Nb", 0.3458, 0.2705, 0.8558], ["Nb", 0.6845, 0.6394, 0.9355], ["La", 0.8187, 0.4138, 0.9277], ["O", 0.8277, 0.167, 0.6419], ["O", 0.8045, 0.5683, 0.7207], ["O", 0.6523, 0.5573, 0.7897], ["Nb", 0.997, 0.83, 0.6597], ["La", 0.7406, 0.1408, 0.8708], ["O", 0.3291, 0.6913, 0.9602], ["O", 0.9868, 0.0326, 0.9598], ["O", 0.0274, 0.5169, 0.9613], ["O", 0.7957, 0.1588, 0.7609], ["O", 0.0588, 0.3988, 0.7538], ["O", 0.2676, 0.6768, 0.9049], ["O", 0.2411, 0.4872, 0.7061], ["O", 0.7647, 0.0239, 0.8267], ["O", 0.5426, 0.8992, 0.8787], ["Nb", 0.7647, 0.023, 0.7852], ["O", 0.5179, 0.014, 0.9635], ["O", 0.0743, 0.6438, 0.7407], ["O", 0.8925, 0.492, 0.785], ["O", 0.5085, 0.99, 0.6417], ["O", 0.6735, 0.309, 0.6425], ["O", 0.4566, 0.6115, 0.7517], ["Nb", 0.5944, 0.6737, 0.778], ["O", 0.1585, 0.2256, 0.6883], ["O", 0.2653, 0.7107, 0.7799], ["O", 0.3573, 0.4376, 0.8671], ["O", 0.9079, 0.9105, 0.8502], ["Nb", 0.9793, 0.0887, 0.8333], ["O", 0.338, 0.1691, 0.9567], ["O", 0.9441, 0.3089, 0.6988], ["La", 0.3378, 0.3824, 0.9264], ["O", 0.5428, 0.6597, 0.9112], ["O", 0.7255, 0.636, 0.8556], ["O", 0.6895, 0.2544, 0.6947], ["Nb", 0.4929, 0.8185, 0.661], ["O", 0.5946, 0.2448, 0.7699], ["O", 0.5104, 0.7094, 0.6913], ["O", 0.1517, 0.8377, 0.6402], ["O", 0.1004, 0.7867, 0.6922], ["O", 0.4741, 0.2853, 0.8275], ["Nb", 0.4865, 0.1338, 0.9399], ["O", 0.1738, 0.1456, 0.8388], ["O", 0.367, 0.9543, 0.8239], ["O", 0.6512, 0.2047, 0.8262], ["O", 0.6499, 0.8244, 0.6422], ["O", 0.5504, 0.975, 0.7885], ["O", 0.8525, 0.2039, 0.9619], ["O", 0.436, 0.8954, 0.6937], ["Nb", 0.5044, 0.1428, 0.8008], ["O", 0.6737, 0.7987, 0.9602], ["O", 0.342, 0.687, 0.641], ["O", 0.1648, 0.3363, 0.9587], ["La", 0.7545, 0.4667, 0.8296], ["O", 0.9817, 0.2307, 0.854], ["Nb", 0.9647, 0.1806, 0.9325], ["Nb", 0.9827, 0.7325, 0.7236], ["La", 0.3337, 0.7068, 0.7248], ["O", 0.1529, 0.213, 0.7449], ["O", 0.8846, 0.8046, 0.6939], ["La", 0.5446, 0.8596, 0.9295], ["O", 0.0046, 0.9831, 0.6418], ["O", 0.9642, 0.0869, 0.793], ["O", 0.9617, 0.4667, 0.6436], ["O", 0.1998, 0.3625, 0.6395], ["O", 0.0436, 0.8914, 0.749], ["O", 0.9842, 0.337, 0.9109], ["O", 0.3738, 0.2068, 0.8895], ["La", 0.0698, 0.4906, 0.8685], ["Nb", 0.0729, 0.5271, 0.7809], ["O", 0.6161, 0.181, 0.9108], ["Nb", 0.2044, 0.0761, 0.7503], ["Nb", 0.1611, 0.6712, 0.9393], ["O", 0.0183, 0.63, 0.9114], ["O", 0.8153, 0.6323, 0.9614]]}, "definitions": "The barrier for holes is the channel's valence edge less the insulator's, and that for electrons is the insulator's conduction edge less the channel's. By our own rule, the glass's valence edge passes over one filled level for every 20 anions, which in oxides usually puts it 0.2 to 0.7 eV under the highest, and with nitrogen can put it further. Its conduction edge passes over up to as many empty levels that are spread over fewer than ten atoms.", "run_times": ["r²SCAN and HSE06 on the channel's crystal (4 atoms): 11 s on 16 vCPUs (Intel Xeon).", "melt, quench and vibrations of the glass with PET-MAD, 6 runs (93 atoms): 1,845 to 2,363 s each on 4 vCPUs (AMD EPYC).", "r²SCAN relaxation of the glass in the DFT code, 6 runs (93 atoms): 279 to 1,120 s each on 16 vCPUs (Intel Xeon).", "levels of the glass in the DFT code, once with HSE06 and twice with dielectric-dependent PBE0, 6 runs (93 atoms): 301 to 709 s each on 16 vCPUs (Intel Xeon).", "melt and quench of the insulator on the channel with PET-MAD, 10 runs (276 atoms): 836 to 1,440 s each on 16 vCPUs (AMD EPYC, Intel Xeon).", "r²SCAN relaxation of the stack in the DFT code, 10 runs (366 atoms): 447 to 1,563 s each on 16 vCPUs (AMD EPYC, Intel Xeon)."]}